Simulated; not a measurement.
{"formula": "HfZr2Pt2", "space_group": "P4/mbm", "property": "plasma frequency and Fermi velocity", "method": {"name": "r²SCAN", "program": "The DFT code and BoltzTraP2 26.3.1", "known_error": "In our tests on 28 metals, its plasma frequencies missed the measured ones by 13% in the median and were mostly too high, most of all in the magnets Fe and FeSn, at 1.7 and 2.6 times the measured."}, "notes": ["BoltzTraP2 interpolated the bands from 120 irreducible k-points. The sums over the Fermi surface are at 300 K, without spin–orbit coupling. The plasma frequency is Drude's, unscreened. All electrons are taken to have one mean free path λ, which isn't calculated. Correlations that make electrons heavier are left out."], "structure": {"cell": {"a": 7.555, "c": 3.459}, "sites": [["Hf", "2a", 0, 0, 0], ["Zr", "4h", 0.1694, 0.6694, 0.5], ["Pt", "4g", 0.3686, 0.8686, 0]], "relaxed_in": "r²SCAN", "starting_structure": "a calculated one from the Open Quantum Materials Database"}, "values": {"plasma_frequency_eV": 2.82, "rms_fermi_velocity_1e5_m_per_s": 2.3, "resistivity_times_mean_free_path_1e-16_ohm_m2": 16.2, "lowest_plasma_frequency_eV": 2.26, "highest_plasma_frequency_eV": 3.7, "resistivity_times_mean_free_path_along_best_axis_1e-16_ohm_m2": 10.2, "resistivity_times_mean_free_path_along_worst_axis_1e-16_ohm_m2": 23.0}, "ground_state": {"method": "r²SCAN", "program": "dft", "energy_above_hull_meV_per_atom": 69, "magnetic_order": "none"}, "notes_on_the_results": {"notes": ["The plasma frequency is 2.26 eV in the ab plane and 3.70 along c, with a root mean square of 2.82. On their own k-mesh, these sums have 1.13 states per eV and atom at the Fermi level.", "The resistivity times λ is 23.0 × 10⁻¹⁶ Ω m² in the ab plane and 10.2 along c, with a harmonic mean of 16.2."]}, "run_times": {"this_property": ["r²SCAN single point with band energies (10 atoms, 216 k-points, bands at 54 k-points): 32 s on 4 vCPUs (Intel Xeon).", "r²SCAN single point with band energies, 2 runs (10 atoms, 216 k-points): 13 s (bands at 320 k-points) and 14 s (bands at 120 k-points) on 16 vCPUs.", "BoltzTraP2, band interpolation and Boltzmann transport, 2 runs (10 atoms, 12 bands): 4 s (120 irreducible k-points) and 5 s (54 irreducible k-points) on 4 vCPUs (Intel Xeon).", "Together these used 9.9 vCPU-minutes."]}}